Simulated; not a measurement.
{"formula": "K2CdZn2Te4", "space_group": "C2/m", "property": "effective masses", "method": {"name": "r²SCAN+rVV10 without spin–orbit coupling or phonons, as the bare bands' conductivity masses, averaged over each edge's carriers at 300 K", "program": "The DFT code and BoltzTraP2 26.3.1", "known_error": "In our tests against HSE06 with spin–orbit coupling, r²SCAN's mean masses were 8% off for the electrons of 12 semiconductors and 13% off for the holes of nine, which were mostly too light."}, "notes": ["A carrier's mass is the harmonic mean over directions.", "The distance to the next band is the least at one k-point, among the states within 0.1 eV of the edge.", "Coordinates of k are in the reciprocal axes of the conventional cell.", "The remaining notes are on the crystal's structure and ground state.", "The gap in r²SCAN+rVV10 is typically 20 to 30% too narrow, by our tests."], "values": {"electron_mass_mₑ": 0.61, "electron_masses_by_direction_mₑ": {"along b": 0.32, "at 7° from c": 0.68, "at 7° from the normal to the bc plane": 3.3}, "electron_density_of_states_mass_mₑ": 2.1, "effective_density_of_conduction_states_at_300_K_per_cm3": 7.9e+19, "conduction_bottom_at": "near k = (0.61, 0, −0.33)", "distance_to_the_next_conduction_band_eV": 0.87, "hole_mass_mₑ": 0.64, "hole_masses_by_direction_mₑ": {"along c": 0.31, "along b": 0.74, "normal to the bc plane": 16}, "hole_density_of_states_mass_mₑ": 1.9, "effective_density_of_valence_states_at_300_K_per_cm3": 6.5e+19, "valence_top_at": "zone-boundary point k = (0.5, 0.5, 0)", "distance_to_the_next_valence_band_eV": 0.42}, "structure": {"cell": {"a": 16.901, "b": 4.277, "c": 8.184, "beta": 109.52}, "sites": [["K", "4i", 0.1246, 0, 0.5435], ["Cd", "2a", 0, 0, 0], ["Zn", "4i", 0.3261, 0, 0.0183], ["Te", "4i", 0.2114, 0, 0.1922], ["Te", "4i", 0.48, 0, 0.2323]], "relaxed_in": "r²SCAN+rVV10", "starting_structure": "a calculated one from the Alexandria database"}, "ground_state": {"method": "r²SCAN+rVV10", "program": "dft", "energy_above_hull_meV_per_atom": 31, "magnetic_order": "none"}, "notes_on_the_results": {"notes": ["The conduction band comes within 0.02 eV of its bottom at the zone-boundary point k = (0.5, 0.5, 0) too."]}, "run_times": {"this_property": ["r²SCAN+rVV10 single point with band energies, 6 runs (9 atoms, 36 k-points): from 7 s (bands at 151 k-points) to 15 s (bands at 320 k-points) on 16 vCPUs (Intel Xeon), summing to 70 s.", "r²SCAN+rVV10 single point with band energies (9 atoms, 36 k-points, bands at 1 k-point): 4 s on 4 vCPUs (AMD EPYC).", "BoltzTraP2, band interpolation and Boltzmann transport (9 atoms, 3 bands, 707 irreducible k-points): 23 s on 4 vCPUs (Intel Xeon).", "Together these used 20 vCPU-minutes."]}}